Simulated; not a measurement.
{"title": "Next cycle's ligand exchange, on β-Si₃N₄(0001) with 6.0 NH₂ and 6.0 NH per nm²: first BCl₃ binds at N–H and loses Cl as HCl; then NH₃ replaces the grafted group's Cl with NH₂, releasing HCl (twice); and in this step Ti(NMe₂)₄ binds at the grafted group's N–H and loses NMe₂ as HNMe₂", "sort": "next cycle's ligand exchange", "process": "Steps of this sort occur in a precursor's half-cycle of atomic layer deposition. These molecules and this surface are one of many combinations that were calculated for comparison, and need not be a working process.", "equation": "B–N–H* + Ti(NMe₂)₄ → B–N–Ti(NMe₂)₃* + HNMe₂", "notation": "A star marks what is bound to the surface. The atoms before a grafted atom count the surface's hydrogens that its ligands have taken, and it may be bonded to more. NMe₂ is dimethylamido.", "surface": "β-Si₃N₄(0001) with 6.0 NH₂ and 6.0 NH per nm², carrying the product of N–H* + BCl₃ → N–BCl₂* + HCl, and then of N–BCl₂* + NH₃ → N–BCl(NH₂)* + HCl, and then of N–BCl(NH₂)* + NH₃ → N–B(NH₂)₂* + HCl. Its B atom is bonded to one NH of the face's own", "molecules": ["BCl₃, boron trichloride", "NH₃, ammonia", "Ti(NMe₂)₄, tetrakis(dimethylamido)titanium (TDMAT)", "HNMe₂, dimethylamine"], "series": [{"series": "on β-Si₃N₄(0001) with 6.0 NH₂ and 6.0 NH per nm²: first BCl₃ binds at N–H and loses Cl as HCl; then NH₃ replaces the grafted group's Cl with NH₂, releasing HCl (twice); and in this step TiL₄ binds at the grafted group's N–H and loses L as HL", "what_changes": "the ligand L", "here": "NMe₂"}, {"series": "on β-Si₃N₄(0001) with 6.0 NH₂ and 6.0 NH per nm², at a grafted M–NH₂: Ti(NMe₂)₄ binds at N–H and loses NMe₂ as HNMe₂", "what_changes": "the hydroxide or amide that is grafted beneath", "here": "B(NH₂)₂"}], "method": {"slab": "The slab was cut from the bulk crystal, with five atomic planes. Its lowest layers are held at the bulk's places, and their cut bonds are capped with H. Its top was annealed with the learned potential PET-MAD-S 1.6, and r²SCAN+rVV10 then chose among several forms. The cell has r²SCAN+rVV10's own lattice constants. The crystal's own narrow channels run straight through the slab, to its held back. For this record DFT relaxed all but the 60 held atoms of the slab's 165 (BSi₄₅N₇₁H₄₈), in a periodic cell of 13.16 by 13.16 Å at 120° (1.50 nm²) that is 30 Å high. Any DFT that went into making the slab beforehand, as for its lattice constants, was done in our DFT code, another plane-wave PAW code.", "dft": "Plane-wave PAW DFT in VASP 6.6.1, with a cutoff of 500 eV, the Γ point alone, Gaussian smearing of 0.01 eV and a dipole correction. Each gas is one molecule in a box, at the same cutoff. The PAW datasets are VASP's B_GW, C_GW_new, H_GW, N_GW_new, Si and Ti_sv_GW, whose projectors are applied in real space on slabs. Structures were converged on r²SCAN+rVV10's own forces, to 0.03 eV/Å unless a doubt says otherwise, by our optimiser, in which a learned potential only chooses the next point. Each energy is then a single point from a fresh start, with its total moment held at a whole number. Where a closed shell on a slab had orbitals that polarise easily, or a narrow gap, a start with opposed moments was tried too, and a triplet if that won, if the gap was narrow or, in r²SCAN+rVV10, if one atom had filled and empty levels close together. A molecule with a small gap was tried at other total moments. Other methods began from r²SCAN+rVV10's moments, and on a slab kept an open shell's total. The lowest state is given, and that search can miss a lower one. The values in HSE06-D3(BJ), rev-vdW-DF2 and RPBE are such single points on r²SCAN+rVV10's structures, and not those methods' own minima or saddles. RPBE has no dispersion term, so can put a state that dispersion binds, as it does a large adsorbed molecule, far too high. Short launches in RPBE start each run, seed its spins, and print the charges of r²SCAN+rVV10's orbitals, which they then hold still. Their energies and forces, of which VASP can warn, aren't used.", "search": "Paths were searched with the potential PET-MAD (PET-MAD-S 1.6, learned from r²SCAN without spin), with D3(BJ) added. From 6 choices of reacting atoms it relaxed 224 poses with the bonds half made, tried to climb from 32 of them to saddles, and drove the bonds from 20 other starts, and found 36 paths, repeats included. The choices were of these sorts: at an NH₂ bonded to one B, with that group's own hydrogen; at an NH₂ bonded to one B, with the proton of a neighbour, an NH₂ bonded to one B. A second learned potential made 192 further searches for saddles and relaxed 200 poses of the adsorbed gas. 7 of the lowest paths were then tried in DFT. The record gives one that runs downhill from the gas if there is one, and otherwise the lowest, preferring those without side reactions. Each saddle has a negative curvature in DFT, and was followed down on both sides. A lower path, or another reaction altogether, may exist. Any barrier between the gas and the path's start wasn't searched for in DFT.", "zero_point_terms": "They are harmonic, from the vibrations of 17 atoms at and around the reacting bonds, with all the others held. Each is for r²SCAN+rVV10's own states, and needn't suit a method whose value is between others. None is given for a value whose free molecule isn't wholly among those atoms. DFT's are from central differences of 0.03 Å, which soften the turning of an X–H, so that a free H₂'s or HF's reads up to about 200i cm⁻¹. "}, "known_errors": ["This sort of step missed our check against measurements. Against 4 measured apparent activation energies, of silanes with silica's OH and of water with Al–CH₃, with zero-point terms added, r²SCAN+rVV10 was off by 0.27 eV on average (31% of their mean size), and too low in 2. On the same structures the error was 0.26 eV (30%) in HSE06-D3(BJ), 0.28 eV (33%) in rev-vdW-DF2, 0.48 eV (56%) in RPBE. Of 5 differences over 0.3 eV between those cases, r²SCAN+rVV10 had the right sign in 3, and was off by 0.45 eV (55%) on average. One reference was measured in supercritical CO₂, and one is our slope through two measured rates. No barrier of a metal precursor, or on a nitride, was checked. As a rough test of energies, one molecule's ligand exchanges in r²SCAN+rVV10 released this share of a whole cycle's measured heat, which includes the film's condensation: 72% for Al₂O₃. These checks, and any counts of repeated searches, are from calculations in our DFT code, another code. On our DFT code's structures for 81 cases, VASP's barriers and energies differed from that code's by a mean 0.016 eV in r²SCAN+rVV10 (1.4% of their mean size), by 0.009 eV or less in HSE06-D3(BJ) and RPBE (under 1%), and by 0.031 eV in rev-vdW-DF2 (3%). In the 38 quickest of 64 cases that were repeated whole, r²SCAN+rVV10's values differed by a median 0.013 eV (1%). But three of those searches ended with another path or site, and had values up to fourfold, or 1.5 eV, apart.", "In 97 random steps of this kind, searched with one potential, a second search with twice the tries found a path more than 0.1 eV lower, or one with no barrier, in 16, where barriers averaged 0.9 eV. Three slower ones hadn't ended, and neither search can find a mechanism that wasn't among its routes.", "In our DFT code, a finer k-mesh moved barriers and reaction energies by under 0.01 eV on average (under 1%), and by 0.17 eV at most.", "Energies are electronic ones, extrapolated to no smearing, with no zero-point, thermal or entropy terms and no spin–orbit coupling. They hold for this slab and coverage, and the slab's size wasn't varied for this case."], "reacting_bonds": {"site_and_mechanism": "at an NH₂ bonded to one B, with that group's own hydrogen", "bonds_to_form": ["H161–N168", "Ti166–N160"], "bonds_to_break": ["N160–H161"], "bonds_free_to_break_or_stay": ["Ti166–N168"]}, "outcome": "Two saddles were found on the path.", "values": [{"quantity": "barrier", "definition": "The energy of saddle 2 less that of the path's start. It's the path's largest rise from a minimum to a later saddle.", "eV": {"r²SCAN+rVV10": 0.6, "HSE06-D3(BJ)": 0.68, "rev-vdW-DF2": 0.62, "RPBE": 1.16}, "agreement": "The slab's 3 methods with dispersion span 0.08 eV, or 13% of r²SCAN+rVV10's value.", "zero_point_term_to_add_eV": {"r²SCAN+rVV10": -0.11}}, {"quantity": "saddle's energy from the gas", "definition": "The energy of saddle 2 less that of the reactants apart. It's negative where the saddle lies below the gas's level.", "eV": {"r²SCAN+rVV10": -0.16, "HSE06-D3(BJ)": -0.09, "rev-vdW-DF2": -0.03, "RPBE": 1.59}, "agreement": "The slab's 3 methods with dispersion agree on the sign, and span 0.13 eV, or 81% of r²SCAN+rVV10's value. RPBE, without dispersion, has the opposite sign to r²SCAN+rVV10."}, {"quantity": "reverse barrier", "definition": "The energy of saddle 2 less that of the path's end. It's the largest such rise on the way back from the path's end.", "eV": {"r²SCAN+rVV10": 0.81, "HSE06-D3(BJ)": 0.94, "rev-vdW-DF2": 0.79, "RPBE": 1.05}, "agreement": "The slab's 3 methods with dispersion span 0.15 eV, or 19% of r²SCAN+rVV10's value.", "zero_point_term_to_add_eV": {"r²SCAN+rVV10": -0.11}}, {"quantity": "largest rise", "definition": "Each method's own largest rise from one state to a later one, between the reactants and the products, among the states that it calculated. In r²SCAN+rVV10 it's from the path's start to saddle 2.", "eV": {"r²SCAN+rVV10": 0.6, "HSE06-D3(BJ)": 0.68, "rev-vdW-DF2": 0.62, "RPBE": 1.59}, "agreement": "The slab's 3 methods with dispersion span 0.08 eV, or 13% of r²SCAN+rVV10's value.", "zero_point_term_to_add_eV": {"r²SCAN+rVV10": -0.11}}, {"quantity": "adsorption energy", "definition": "The energy of the path's start less that of the reactants apart. It's negative where the gas binds, before it reacts. Only places near the reacting sites were searched.", "eV": {"r²SCAN+rVV10": -0.77, "HSE06-D3(BJ)": -0.77, "rev-vdW-DF2": -0.65, "RPBE": 0.43}, "agreement": "The slab's 3 methods with dispersion agree on the sign, and span 0.12 eV, or 16% of r²SCAN+rVV10's value. RPBE, without dispersion, has the opposite sign to r²SCAN+rVV10."}, {"quantity": "reaction energy", "definition": "The energy of the products apart less that of the reactants apart. It's negative where the step releases energy. The surface after was relaxed from this path's end, and may not be in its lowest form.", "eV": {"r²SCAN+rVV10": -0.51, "HSE06-D3(BJ)": -0.57, "rev-vdW-DF2": -0.39, "RPBE": 0.28}, "agreement": "The slab's 3 methods with dispersion agree on the sign, and span 0.18 eV, or 35% of r²SCAN+rVV10's value. RPBE, without dispersion, has the opposite sign to r²SCAN+rVV10."}, {"quantity": "reaction energy before anything leaves", "definition": "The energy of the path's end less that of the reactants apart.", "eV": {"r²SCAN+rVV10": -0.97, "HSE06-D3(BJ)": -1.03, "rev-vdW-DF2": -0.82, "RPBE": 0.54}, "agreement": "The slab's 3 methods with dispersion agree on the sign, and span 0.21 eV, or 22% of r²SCAN+rVV10's value. RPBE, without dispersion, has the opposite sign to r²SCAN+rVV10."}, {"quantity": "desorption energy of what leaves", "definition": "The energy of the products apart less that of the path's end. It includes the surface's relaxation afterwards, and no barrier to it was searched for.", "eV": {"r²SCAN+rVV10": 0.47, "HSE06-D3(BJ)": 0.46, "rev-vdW-DF2": 0.42, "RPBE": -0.26}, "agreement": "The slab's 3 methods with dispersion agree on the sign, and span 0.05 eV, or 11% of r²SCAN+rVV10's value. RPBE, without dispersion, has the opposite sign to r²SCAN+rVV10.", "zero_point_term_to_add_eV": {"r²SCAN+rVV10": -0.02}}], "rate_constants": {"about": "log₁₀ of rates in s⁻¹ over one saddle at one site, by harmonic transition-state theory. Each takes its method's energies, and r²SCAN+rVV10's quantum vibrations of the atoms that the zero-point terms cover, with those under 50 cm⁻¹ raised to that. The spread is that of the methods with dispersion. It isn't the whole error, since tunnelling, other paths, anharmonic motion and the other atoms' entropy are left out. None is given where a barrier is too low for the theory, or from a molecule that the method binds by under 3kT. They haven't been checked against measurements, and aren't rates of growth or etching.", "tables": [{"of": "From the path's start over saddle 2. The molecule can desorb instead, so this doesn't rank gases by how readily they react.", "rates": [{"celsius": 100, "log10_per_second": {"r²SCAN+rVV10": 5.5, "HSE06-D3(BJ)": 4.6, "rev-vdW-DF2": 5.3, "RPBE": null}, "spread_in_decades": 0.9}, {"celsius": 200, "log10_per_second": {"r²SCAN+rVV10": 6.9, "HSE06-D3(BJ)": 6.2, "rev-vdW-DF2": 6.7, "RPBE": null}, "spread_in_decades": 0.7}, {"celsius": 300, "log10_per_second": {"r²SCAN+rVV10": 7.8, "HSE06-D3(BJ)": 7.2, "rev-vdW-DF2": 7.7, "RPBE": null}, "spread_in_decades": 0.6}, {"celsius": 400, "log10_per_second": {"r²SCAN+rVV10": 8.5, "HSE06-D3(BJ)": 7.9, "rev-vdW-DF2": 8.3, "RPBE": null}, "spread_in_decades": 0.6}]}, {"of": "Backwards from the path's end over saddle 2. The molecule can desorb instead, so this doesn't rank gases by how readily they react.", "rates": [{"celsius": 100, "log10_per_second": {"r²SCAN+rVV10": 1.7, "HSE06-D3(BJ)": 0.0, "rev-vdW-DF2": 2.0, "RPBE": null}, "spread_in_decades": 2.0}, {"celsius": 200, "log10_per_second": {"r²SCAN+rVV10": 3.7, "HSE06-D3(BJ)": 2.3, "rev-vdW-DF2": 3.9, "RPBE": null}, "spread_in_decades": 1.6}, {"celsius": 300, "log10_per_second": {"r²SCAN+rVV10": 5.0, "HSE06-D3(BJ)": 3.9, "rev-vdW-DF2": 5.2, "RPBE": null}, "spread_in_decades": 1.3}, {"celsius": 400, "log10_per_second": {"r²SCAN+rVV10": 5.9, "HSE06-D3(BJ)": 4.9, "rev-vdW-DF2": 6.1, "RPBE": null}, "spread_in_decades": 1.2}]}]}, "notes": ["Where two minima follow each other on the path, the saddle between them wasn't located. They can differ in conformation or in bonding.", "A separate search over sites and conformers found no product of this equation alone that lies more than 0.05 eV below this path's.", "HSE06-D3(BJ)'s exact exchange is on VASP's coarser grid (PRECFOCK = Fast). "], "states": {"about": "All of these are r²SCAN+rVV10's, unless a key names another method. An atom's number is its place in the cell, and a bonded neighbour is any atom within about 1.3 times the sum of the covalent radii, which at a saddle can be a mere contact. Energies count from the surface before the step, with any arriving gas far away. An imaginary wavenumber is from DFT's curvature along a direction that the optimiser's model gave, so its size is roughly a lower limit. Stiff vibrations are the harmonic ones above 1300 cm⁻¹, of the atoms around the reacting bonds alone. A slab's gap and edges are those of the whole thin slab at its k-points, surface states and underside included, so they aren't the material's own. Where a molecule has no bound empty level, its LUMO is a state of its box. The dipole is the whole cell's, and is positive where its positive end is on top. Bader's charges are from VASP's smooth valence density, in basins that critic2 found, and in tests lay up to 0.23 e from those of our DFT code (about 6% of Si's, and 10% of H's). ", "in_order": [{"state": "the surface before the step", "is": "a minimum", "lengths_Å": {"N160–H161": 1.0}, "stiff_vibrations_per_cm": [1579, 3557, 3680], "bonded_neighbours_Å": {"N160": "H161 1.00, H162 1.01, B159 1.43", "H161": "N160 1.00"}, "bader_charges_e": {"N160": -1.69, "H161": 0.45}, "gap_eV": {"r²SCAN+rVV10": 3.72, "HSE06-D3(BJ)": 4.17}, "band_edges_from_the_vacuum_eV": {"r²SCAN+rVV10": {"highest_filled": -4.29, "lowest_empty": -0.57}, "HSE06-D3(BJ)": {"highest_filled": -4.92, "lowest_empty": -0.75}}, "dipole_e_Å": 0.71}, {"state": "the arriving gas", "is": "a molecule of TiC₈H₂₄N₄", "lengths_Å": {"Ti166–N168": 1.91}, "bonded_neighbours_Å": {"Ti166": "N195 1.91, N168 1.91, N177 1.91, N186 1.91", "N168": "C169 1.44, C167 1.45, Ti166 1.91"}, "bader_charges_e": {"Ti166": 2.04, "N168": -1.26}, "homo_lumo_gap_eV": {"r²SCAN+rVV10": 3.45, "HSE06-D3(BJ)": 4.54}}, {"state": "the path's start", "is": "a minimum", "energy_eV": -0.77, "lengths_Å": {"H161–N168": 2.17, "Ti166–N160": 4.06, "N160–H161": 1.01, "Ti166–N168": 1.94}, "bonded_neighbours_Å": {"N160": "H162 1.01, H161 1.01, B159 1.43", "H161": "N160 1.01", "Ti166": "N195 1.90, N186 1.90, N177 1.91, N168 1.94", "N168": "C169 1.45, C167 1.45, Ti166 1.94"}, "bader_charges_e": {"N160": -1.69, "H161": 0.47, "Ti166": 2.03, "N168": -1.27, "sum over the atoms from the gas": 0.01}, "gap_eV": {"r²SCAN+rVV10": 2.99, "HSE06-D3(BJ)": 4.02}, "dipole_e_Å": 0.73}, {"state": "saddle 1", "is": "a saddle", "energy_eV": -0.32, "lengths_Å": {"H161–N168": 2.05, "Ti166–N160": 2.76, "N160–H161": 1.01, "Ti166–N168": 2.0}, "angles_deg": {"N160–H161–N168": 134, "Ti166–N168–H161": 81, "H161–N160–Ti166": 72, "N168–Ti166–N160": 72}, "bonded_neighbours_Å": {"N160": "H161 1.01, H162 1.02, B159 1.45", "H161": "N160 1.01", "Ti166": "N195 1.89, N186 1.91, N177 1.98, N168 2.00", "N168": "C167 1.44, C169 1.44, Ti166 2.00"}, "bader_charges_e": {"N160": -1.67, "H161": 0.46, "Ti166": 2.05, "N168": -1.27}, "gap_eV": {"r²SCAN+rVV10": 3.08, "HSE06-D3(BJ)": 4.1}, "dipole_e_Å": 0.42}, {"state": "intermediate 1", "is": "a minimum", "energy_eV": -0.37, "lengths_Å": {"H161–N168": 2.1, "Ti166–N160": 2.4, "N160–H161": 1.02, "Ti166–N168": 2.03}}, {"state": "intermediate 2", "is": "a minimum", "energy_eV": -0.44, "lengths_Å": {"H161–N168": 2.21, "Ti166–N160": 2.27, "N160–H161": 1.02, "Ti166–N168": 2.06}}, {"state": "saddle 2", "is": "a saddle", "energy_eV": -0.16, "lengths_Å": {"H161–N168": 1.39, "Ti166–N160": 2.16, "N160–H161": 1.21, "Ti166–N168": 2.25}, "angles_deg": {"N160–H161–N168": 150, "Ti166–N168–H161": 67, "H161–N160–Ti166": 72, "N168–Ti166–N160": 69}, "imaginary_wavenumber_per_cm": 904, "bonded_neighbours_Å": {"N160": "H162 1.02, H161 1.21, B159 1.46, Ti166 2.16", "H161": "N160 1.21, Ti166 2.13", "Ti166": "N195 1.90, N186 1.91, N177 1.97, N160 2.16, N168 2.25, H161 2.13", "N168": "C167 1.45, C169 1.45, Ti166 2.25"}, "bader_charges_e": {"N160": -1.73, "H161": 0.48, "Ti166": 2.08, "N168": -1.26}, "gap_eV": {"r²SCAN+rVV10": 2.85, "HSE06-D3(BJ)": 3.98}, "dipole_e_Å": 0.52}, {"state": "the path's end", "is": "a minimum", "energy_eV": -0.97, "lengths_Å": {"H161–N168": 1.02, "Ti166–N160": 1.96, "N160–H161": 2.31, "Ti166–N168": 3.82}, "bonded_neighbours_Å": {"N160": "H162 1.02, B159 1.44, Ti166 1.96", "H161": "N168 1.02", "Ti166": "N195 1.90, N186 1.90, N177 1.91, N160 1.96", "N168": "H161 1.02, C167 1.45, C169 1.45"}, "bader_charges_e": {"N160": -1.75, "H161": 0.42, "Ti166": 2.04, "N168": -1.16}, "gap_eV": {"r²SCAN+rVV10": 3.12, "HSE06-D3(BJ)": 4.14}, "dipole_e_Å": 0.57}, {"state": "the surface after the step", "is": "a minimum", "lengths_Å": {"Ti166–N160": 1.94}, "stiff_vibrations_per_cm": [3397], "bonded_neighbours_Å": {"N160": "H162 1.02, B159 1.44, Ti166 1.94", "Ti166": "N195 1.90, N186 1.90, N177 1.91, N160 1.94"}, "bader_charges_e": {"N160": -1.75, "Ti166": 2.05}, "gap_eV": {"r²SCAN+rVV10": 3.11, "HSE06-D3(BJ)": 4.05}, "band_edges_from_the_vacuum_eV": {"r²SCAN+rVV10": {"highest_filled": -4.3, "lowest_empty": -1.19}, "HSE06-D3(BJ)": {"highest_filled": -4.93, "lowest_empty": -0.88}}, "dipole_e_Å": 0.71}, {"state": "the leaving gas", "is": "a molecule of C₂H₇N", "lengths_Å": {"H161–N168": 1.01}, "bonded_neighbours_Å": {"H161": "N168 1.01", "N168": "H161 1.01, C169 1.45, C167 1.45"}, "bader_charges_e": {"H161": 0.39, "N168": -1.14}, "homo_lumo_gap_eV": {"r²SCAN+rVV10": 5.13, "HSE06-D3(BJ)": 5.61}}]}, "structures": {"about": "Positions in Å of the reacting groups and the atoms that hold them, with the vacuum along +z. The slab is periodic in its plane, so two bonded atoms may be printed a cell apart. The minima and saddles are r²SCAN+rVV10's.", "the path's start": "B159 2.03 9.34 15.82; N160 2.26 10.70 16.16; H161 2.05 11.10 17.07; H162 2.23 11.38 15.41; Ti166 0.24 12.98 18.86; C167 3.27 12.93 18.53; N168 2.05 12.25 18.91; C169 2.33 11.05 19.66; H170 3.85 13.23 19.42; H171 3.92 12.29 17.92; H172 3.05 13.84 17.95; H173 2.94 10.33 19.07; H174 1.41 10.54 19.96; H175 2.91 11.27 20.58; C176 -0.95 10.66 17.47; N177 -0.96 12.09 17.67; C178 -2.07 12.71 16.98; H179 -0.86 10.39 16.41; H180 -0.12 10.19 18.00; H181 -1.89 10.20 17.84; H182 -2.01 13.80 17.06; H183 -3.04 12.40 17.42; H184 -2.10 12.43 15.92; C185 0.29 13.09 21.73; N186 -0.53 12.73 20.58; C187 -1.80 12.18 20.97; H188 1.26 13.49 21.40; H189 0.49 12.22 22.38; H190 -0.20 13.86 22.34; H191 -2.39 11.93 20.08; H192 -1.68 11.27 21.58; H193 -2.39 12.89 21.57; C194 0.75 15.17 17.19; N195 0.24 14.84 18.50; C196 -0.21 15.99 19.24; H197 1.03 14.26 16.64; H198 -0.01 15.69 16.58; H199 1.64 15.81 17.25; H200 -0.59 15.69 20.22; H201 0.61 16.72 19.40; H202 -1.01 16.53 18.71", "saddle 1": "B159 2.61 9.13 15.65; N160 2.65 10.48 16.19; H161 3.48 10.79 16.67; H162 2.35 11.16 15.50; Ti166 1.87 12.06 18.31; C167 4.88 12.82 18.39; N168 3.85 11.81 18.41; C169 4.41 10.52 18.77; H170 5.36 12.94 19.38; H171 5.69 12.58 17.68; H172 4.46 13.79 18.10; H173 5.15 10.15 18.04; H174 3.62 9.77 18.87; H175 4.93 10.56 19.74; C176 -0.36 10.34 17.07; N177 0.13 11.64 17.46; C178 -0.99 12.57 17.51; H179 -0.77 10.35 16.05; H180 0.43 9.59 17.11; H181 -1.18 10.00 17.73; H182 -0.65 13.59 17.70; H183 -1.71 12.30 18.30; H184 -1.56 12.55 16.56; C185 2.37 11.71 21.20; N186 1.43 11.56 20.10; C187 0.16 11.08 20.58; H188 3.32 12.11 20.85; H189 2.55 10.74 21.70; H190 1.96 12.39 21.96; H191 -0.55 10.95 19.76; H192 0.27 10.12 21.11; H193 -0.29 11.79 21.31; C194 1.99 14.55 17.05; N195 1.79 13.95 18.35; C196 1.50 14.90 19.38; H197 2.24 13.80 16.29; H198 1.08 15.07 16.70; H199 2.82 15.28 17.06; H200 1.36 14.38 20.34; H201 2.32 15.63 19.50; H202 0.58 15.47 19.16", "saddle 2": "B159 2.14 9.25 15.80; N160 2.38 10.64 16.17; H161 3.44 10.93 16.68; H162 2.25 11.23 15.35; Ti166 1.96 11.70 18.00; C167 5.12 12.45 17.77; N168 4.17 11.35 17.78; C169 4.85 10.13 18.17; H170 5.49 12.69 18.79; H171 6.01 12.21 17.16; H172 4.67 13.35 17.36; H173 5.68 9.88 17.48; H174 4.16 9.28 18.17; H175 5.29 10.20 19.18; C176 -0.72 10.67 16.93; N177 0.06 11.76 17.49; C178 -0.82 12.86 17.81; H179 -1.23 10.98 16.00; H180 -0.10 9.80 16.71; H181 -1.51 10.35 17.63; H182 -0.27 13.70 18.23; H183 -1.59 12.56 18.53; H184 -1.36 13.21 16.91; C185 2.85 10.75 20.63; N186 1.81 10.69 19.62; C187 0.65 9.98 20.11; H188 3.70 11.35 20.29; H189 3.22 9.74 20.89; H190 2.47 11.20 21.56; H191 -0.12 9.92 19.35; H192 0.92 8.96 20.42; H193 0.22 10.48 21.00; C194 2.19 14.40 17.13; N195 2.22 13.56 18.30; C196 2.55 14.27 19.51; H197 2.00 13.82 16.22; H198 1.39 15.16 17.19; H199 3.14 14.94 16.97; H200 2.55 13.59 20.36; H201 3.54 14.74 19.44; H202 1.82 15.07 19.71", "the path's end": "B159 1.79 9.32 15.83; N160 1.90 10.69 16.26; H161 4.08 10.69 17.02; H162 2.11 11.28 15.45; Ti166 1.19 11.61 17.84; C167 5.99 11.38 17.30; N168 4.86 10.56 17.67; C169 5.17 9.14 17.76; H170 6.75 11.32 18.09; H171 6.48 11.09 16.36; H172 5.69 12.43 17.22; H173 5.64 8.73 16.85; H174 4.26 8.58 17.94; H175 5.86 8.97 18.60; C176 -1.49 11.12 16.92; N177 -0.60 12.14 17.43; C178 -1.22 13.45 17.45; H179 -1.83 11.33 15.90; H180 -0.99 10.14 16.91; H181 -2.39 11.02 17.55; H182 -0.51 14.21 17.79; H183 -2.09 13.46 18.13; H184 -1.59 13.74 16.45; C185 2.36 9.98 19.88; N186 1.10 10.39 19.30; C187 -0.05 9.84 19.98; H188 3.21 10.39 19.33; H189 2.46 8.88 19.87; H190 2.44 10.30 20.93; H191 -0.98 10.20 19.53; H192 -0.05 8.74 19.95; H193 -0.06 10.13 21.04; C194 2.38 14.09 17.12; N195 2.22 13.15 18.21; C196 3.03 13.49 19.36; H197 1.77 13.79 16.25; H198 2.06 15.10 17.41; H199 3.42 14.15 16.77; H200 2.86 12.78 20.17; H201 4.10 13.47 19.12; H202 2.79 14.50 19.73"}, "run_times": ["search for the lowest product with the learned potential PET-MAD and D3(BJ), 4 runs (163 to 202 atoms): 568 to 989 s each on 16 vCPUs (AMD EPYC).", "first guesses at the step's saddles with the learned potential PET-MAD and D3(BJ), 4 runs (163 to 202 atoms): 565 to 948 s each on 16 vCPUs (AMD EPYC).", "relaxations with a learned potential, and not DFT, 5 runs (161 to 202 atoms): 38 to 69 s each on one shared H100.", "checks of the proposed structures with the learned potential PET-MAD and D3(BJ), 5 runs (163 to 202 atoms): 48 to 1,995 s each on 8 vCPUs (AMD EPYC, Intel Xeon).", "r²SCAN+rVV10 relaxation in VASP, with the learned potential PET-MAD choosing the steps, 23 runs (159 to 202 atoms): 307 to 2,530 s each on 32 vCPUs (AMD EPYC, Intel Xeon).", "r²SCAN+rVV10 single point in VASP, after a rough start in RPBE, 29 runs (159 to 202 atoms): 250 to 1,576 s each on 32 vCPUs (AMD EPYC, Intel Xeon).", "r²SCAN+rVV10 relaxation of a molecule in VASP, with the learned potential PET-MAD choosing the steps, 6 runs (4 to 37 atoms): 109 to 5,798 s each on 8 vCPUs (AMD EPYC).", "r²SCAN+rVV10 single point of a molecule in VASP, after a rough start in RPBE, 5 runs (4 to 37 atoms): 108 to 748 s each on 8 vCPUs (AMD EPYC, Intel Xeon).", "search for the step's paths with the learned potential PET-MAD and D3(BJ) (202 atoms): 11,353 s on 16 vCPUs (AMD EPYC).", "searches for saddles and their ends with a learned potential, and not DFT, 3 runs (202 atoms): 38 to 263 s each on one shared H100.", "turning groups about their bonds, with no energies: 6 s on 4 vCPUs (AMD EPYC).", "r²SCAN+rVV10 search for saddles and their ends in VASP, with the learned potential PET-MAD choosing the steps (202 atoms): 21,001 s on 32 vCPUs (AMD EPYC).", "rev-vdW-DF2 single point of a molecule in VASP, after a rough start in RPBE, 2 runs (10 to 37 atoms): 49 to 2,376 s each on 8 vCPUs (AMD EPYC, Intel Xeon).", "RPBE single point of a molecule in VASP, after a rough start in RPBE, 2 runs (10 to 37 atoms): 40 to 480 s each on 8 vCPUs (AMD EPYC, Intel Xeon).", "HSE06-D3(BJ) single point of a molecule in VASP, after a rough start in RPBE, 2 runs (10 to 37 atoms): 54 to 142 s each on 8 vCPUs (Intel Xeon).", "rev-vdW-DF2 single point in VASP, after a rough start in RPBE, 6 runs (165 to 202 atoms): 228 to 1,591 s each on 16 vCPUs (AMD EPYC, Intel Xeon).", "RPBE single point in VASP, after a rough start in RPBE, 6 runs (165 to 202 atoms): 428 to 847 s each on 16 vCPUs (AMD EPYC, Intel Xeon).", "HSE06-D3(BJ) single point in VASP, after a rough start in RPBE, 6 runs (165 to 202 atoms): 674 to 14,955 s each on 32 vCPUs (AMD EPYC, Intel Xeon).", "r²SCAN+rVV10 force constants by finite differences in VASP, 6 runs (165 to 202 atoms): 3,198 to 24,268 s each on 32 vCPUs (AMD EPYC, Intel Xeon).", "r²SCAN+rVV10 force constants by finite differences in VASP, 2 runs (10 to 37 atoms): 2,364 to 10,444 s each on 8 vCPUs (AMD EPYC)."]}